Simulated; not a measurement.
{"formula": "C13H14ClN3O3", "space_group": "P-1", "property": "relaxed structure and formation energy", "method": {"name": "r²SCAN+rVV10", "program": "dft", "known_error": "On molecular and organic crystals with hydrogen in our tests, none with a Hubbard U, it put 14 formation energies 0.1 eV per atom below their measured enthalpies, and made volumes 5% too small, on average. Its competing phases and elements may have used any of our builds. Put on one zero, their energies agreed within 0.13 meV per atom in nine of ten, but about one magnetic run in fifty ended in another state."}, "notes": ["The hull is built from a list of measured and predicted phases of these elements, in the same method. Most of those were relaxed by a learned potential and then loosely by DFT, which in a few left the potential's cell as it was.", "The formation energy leaves out zero-point energy, which matters with so much hydrogen, and in our tests those of compounds rich in N–H bonds lay 0.06 to 0.19 eV per atom below their measured enthalpies.", "The cohesive energy is relative to free atoms, and not to free molecules.", "An organic compound can lie far above the hull and still keep, since its bonds change only over high barriers.", "The groups are judged by their atoms' distances, and leave out bonds to metals.", "A label such as C1 counts that element's sites, in the structure's order.", "The formation energy is relative to graphite, H₂ molecules, O₂ molecules, N₂ molecules and Cl₂ molecules.", "Our list of phases has no other structure of this formula, so none was compared.", "In a crystal of molecules, the gap in r²SCAN+rVV10 was typically 35 to 45% narrower than by G₀W₀ in our tests."], "values": {"formation_energy_eV_per_atom": -0.259, "energy_above_hull_meV_per_atom": 218, "cohesive_energy_eV_per_atom": 4.88, "band_gap_eV": 3.56, "gap_is_direct": true, "least_direct_gap_eV": 3.56, "density_g_per_cm3": 1.49, "volume_Å3_per_atom": 9.69, "magnetic_order": "none", "covalent_groups_of_non_metals_per_formula_unit": {"C8H8O3": 1, "C5H6ClN3": 1}, "dimensions_of_bonding": 0, "is_polar": false, "nearest_neighbours_Å": {"H–N": 1.02, "H–O": 1.03, "C–H": 1.08, "C–O": 1.23, "C–N": 1.31, "C–C": 1.38, "C–Cl": 1.75}, "neighbours": {"C1": "3 H at 1.09 Å and 1 O at 1.43 Å", "C2": "1 O at 1.35 Å and 2 C at 1.40 Å", "C3, C4, C5, C6 and C11": "1 H at 1.08 Å and 2 C at 1.38 to 1.40 Å (C–C–C 115 to 121°)", "C7": "3 C (1 at 1.39, 1 at 1.40 and 1 at 1.47 Å)", "C8": "2 O at 1.23 and 1.32 Å (123° apart) and 1 C at 1.47 Å", "C9": "3 H at 1.09 Å and 1 C at 1.49 Å", "C10": "1 N at 1.33 Å and 2 C at 1.39 and 1.49 Å", "C12": "3 N (1 at 1.33, 1 at 1.35 and 1 at 1.36 Å)", "C13": "1 N at 1.31 Å, 1 C at 1.38 Å (N–C–C 125°) and 1 Cl at 1.75 Å", "H1, H2, H3, H4, H5, H6, H7, H8, H9, H12 and H13": "1 C at 1.08 to 1.09 Å", "H10": "1 O at 1.03 Å, facing 1 N at 1.65 Å (O–H···N 173°)", "H11": "1 N at 1.02 Å, facing 1 O at 1.79 Å (N–H···O 169°)", "H14": "1 N at 1.02 Å, facing 1 N at 1.96 Å (N–H···N 172°)", "O1": "2 C at 1.35 and 1.43 Å (118° apart)", "O2": "1 H at 1.03 Å and 1 C at 1.32 Å", "O3": "1 C at 1.23 Å", "N1 and N3": "2 C at 1.31 to 1.36 Å (116 to 118° apart)", "N2": "2 H at 1.02 Å (121° apart) and 1 C at 1.33 Å", "Cl": "1 C at 1.75 Å"}, "lowest_mixture_of_other_formulas": [{"formula": "C", "share_of_atoms": 0.368}, {"formula": "(NH4)2CO3·H2O", "space_group": "Pnma", "share_of_atoms": 0.25, "formation_energy_eV_per_atom": -0.855, "structure_is_from": "OQMD"}, {"formula": "NH3·H2O", "space_group": "Pbca", "share_of_atoms": 0.206, "formation_energy_eV_per_atom": -0.675}, {"formula": "NH4Cl", "space_group": "P-43m", "share_of_atoms": 0.176, "formation_energy_eV_per_atom": -0.706, "structure_is_from": "the Materials Project"}], "energy_above_that_mixture_meV_per_atom": 218}, "structure": {"cell": {"a": 7.16, "b": 8.842, "c": 11.021, "alpha": 104.45, "beta": 99.45, "gamma": 95.92}, "sites": [["C", "2i", 0.0114, 0.2652, 0.3043], ["C", "2i", 0.0755, 0.003, 0.2894], ["C", "2i", 0.0901, 0.9779, 0.1614], ["C", "2i", 0.1043, 0.8841, 0.3511], ["C", "2i", 0.1348, 0.8348, 0.0962], ["C", "2i", 0.1509, 0.7435, 0.2854], ["C", "2i", 0.1664, 0.7165, 0.1571], ["C", "2i", 0.2228, 0.5663, 0.0923], ["C", "2i", 0.3029, 0.3908, 0.6692], ["C", "2i", 0.3374, 0.2572, 0.7257], ["C", "2i", 0.3723, 0.1143, 0.6513], ["C", "2i", 0.3815, 0.1647, 0.9045], ["C", "2i", 0.4076, 0.0018, 0.716], ["H", "2i", 0.0136, 0.6374, 0.6205], ["H", "2i", 0.0715, 0.0695, 0.1132], ["H", "2i", 0.1135, 0.7674, 0.774], ["H", "2i", 0.0901, 0.9045, 0.45], ["H", "2i", 0.1389, 0.3003, 0.2696], ["H", "2i", 0.1502, 0.8153, -0.0024], ["H", "2i", 0.1773, 0.6518, 0.3327], ["H", "2i", 0.2071, 0.4618, 0.7173], ["H", "2i", 0.2442, 0.3474, 0.567], ["H", "2i", 0.2726, 0.4437, 0.9312], ["H", "2i", 0.3623, 0.2956, 0.08], ["H", "2i", 0.3709, 0.094, 0.5505], ["H", "2i", 0.4397, 0.4672, 0.6841], ["H", "2i", 0.4468, 0.1123, 0.0744], ["O", "2i", 0.0356, 0.1388, 0.362], ["O", "2i", 0.2261, 0.5478, 0.9702], ["O", "2i", 0.2651, 0.4678, 0.1496], ["N", "2i", 0.3404, 0.2821, 0.8506], ["N", "2i", 0.3911, 0.19, 0.0294], ["N", "2i", 0.413, 0.0214, 0.8384], ["Cl", "2i", 0.4473, 0.8159, 0.632]], "relaxed_in": "r²SCAN+rVV10", "before_relaxation": {"source": "a measured one from the Crystallography Open Database", "space_group": "P-1", "cell": {"a": 7.55, "b": 8.922, "c": 11.171, "alpha": 104.4, "beta": 99.63, "gamma": 94.91}, "sites": [["C", "2i", 0.0095, 0.2606, 0.305], ["C", "2i", 0.0762, 0.0006, 0.2894], ["C", "2i", 0.0901, 0.9754, 0.1641], ["C", "2i", 0.1073, 0.8857, 0.351], ["C", "2i", 0.1351, 0.834, 0.1011], ["C", "2i", 0.1539, 0.7463, 0.2874], ["C", "2i", 0.1684, 0.7185, 0.1609], ["C", "2i", 0.2234, 0.569, 0.0975], ["C", "2i", 0.2969, 0.3968, 0.6746], ["C", "2i", 0.337, 0.262, 0.731], ["C", "2i", 0.373, 0.1226, 0.6575], ["C", "2i", 0.381, 0.1681, 0.9059], ["C", "2i", 0.4103, 0.0112, 0.7198], ["H", "2i", 0.0081, 0.6491, 0.6327], ["H", "2i", 0.0695, 0.0527, 0.1227], ["H", "2i", 0.0952, 0.7693, 0.7619], ["H", "2i", 0.0967, 0.9027, 0.4349], ["H", "2i", 0.1144, 0.2846, 0.2716], ["H", "2i", 0.143, 0.8164, 0.0167], ["H", "2i", 0.1761, 0.6697, 0.3292], ["H", "2i", 0.2188, 0.458, 0.7202], ["H", "2i", 0.2382, 0.3565, 0.5878], ["H", "2i", 0.2649, 0.4698, 0.9491], ["H", "2i", 0.367, 0.2785, 0.0729], ["H", "2i", 0.372, 0.1058, 0.5718], ["H", "2i", 0.4083, 0.4611, 0.6803], ["H", "2i", 0.4143, 0.1179, 0.0637], ["O", "2i", 0.0352, 0.1361, 0.361], ["O", "2i", 0.2256, 0.5514, 0.9774], ["O", "2i", 0.2657, 0.472, 0.1526], ["N", "2i", 0.339, 0.285, 0.8541], ["N", "2i", 0.3884, 0.1908, 0.0285], ["N", "2i", 0.4169, 0.0281, 0.8408], ["Cl", "2i", 0.453, 0.8299, 0.6367]]}}, "measured": ["Measured at an unlisted temperature: a = 7.550 Å, b = 8.922 Å, c = 11.171 Å, α = 104.40°, β = 99.63° and γ = 94.91° (Ebenezer et al., Crystal Growth & Design, 2011; COD 4500954). The relaxed volume is 7.5% smaller. In the measured cell, the relaxed fractional coordinates put every atom but H within 0.13 Å of its measured place, and every H within 0.29 Å. A measured place of H is often rough, above all where it was found with X-rays, which hardly see H and put it too near the atom that it is bonded to."], "notes_on_the_results": {"notes": ["DFT reaches this structure both by itself and after a learned potential has taken the relaxation's first steps. No distortion of lower symmetry was looked for, except any that an order of spins or orbitals brings, so the crystal may be unstable against one.", "Its volume ends 7% smaller than in the measured structure from which it began. The calculation leaves out thermal and zero-point expansion.", "The strongest bonds, judged by their lengths, form separate C₈H₈O₃ and C₅H₆N₃Cl groups, and the shortest contact between those is H–N at 1.65 Å. Between atoms other than H it is O–N at 2.67 Å.", "No moments survive from a start with parallel spins.", "The band gap is direct, at the zone-boundary point k = (0, 0.5, −0.5). Here k is in the reciprocal axes of the conventional cell."]}, "run_times": {"relaxation_and_ground_state": ["The learned potential PET-MAD, first guess at the structure, which DFT may not use (68 atoms): 79 s on 4 vCPUs (AMD EPYC).", "r²SCAN+rVV10 single point, 2 runs (68 atoms, 18 k-points, spin-polarised): 32 to 35 s each on 16 vCPUs (Intel Xeon).", "r²SCAN+rVV10 relaxation, 4 runs (68 atoms): from 21 s (18 k-points, 2 steps) to 68 s (18 k-points, 16 steps) on 16 vCPUs (Intel Xeon), summing to 3.0 min.", "r²SCAN+rVV10 single point with band energies, 2 runs (68 atoms, 18 k-points): 29 s (bands at 39 k-points) and 44 s (bands at 82 k-points) on 16 vCPUs (Intel Xeon).", "Together these used 91 vCPU-minutes."]}}